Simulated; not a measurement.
{"formula": "Fe5Co6Al", "space_group": "Immm", "property": "orbital make-up of the electronic states", "method": {"name": "r²SCAN, with Löwdin's projections of the states", "program": "our DFT code", "known_error": "In our tests on 61 crystals, our DFT code and VASP agreed within 0.05 eV on a centre and 1 point on a share nine times in ten, but another choice of orbitals often changes a share by 10 to 60% of itself, and typically moves a centre by 0.1 eV, or by 0.3 for an early metal's d and 0.7 for a metal's p."}, "notes": ["Our DFT code projects the states on free atoms' orbitals, made orthogonal by Löwdin's method, and our own script averages over energy, so counts and shares are approximate.", "A shell's centre is the mean energy of the middle 80% of its filled states, over all its element's atoms, and its marks are the means around their 10% and 90% points. Its count includes its share of the bonds, so a formally empty shell has one too.", "Energies are from the Fermi level, and states are counted down to −12 eV, or −17 for Al 3p. A shell may have gaps between its marks, so its centre is a mean and needn't be a level. Weight in a distant band can pull a mark far out, and the centre too.", "Densities of states are of both spins, and are converged to about 5%, except beside narrow peaks and in dips. Those at the Fermi level are averaged over about 0.1 eV, so beside a steep edge they take in its tail.", "The rest of the states lies in shells that aren't named, such as most elements' outer s, or in no orbital, as between the atoms. Most metals' empty p shells aren't projected on, so their neighbours' counts and shares take in part of that weight.", "The remaining notes are on the crystal's structure and ground state.", "r²SCAN puts the magnetic metals Cr, Fe and Co too low in energy beside many of their compounds, so one that has been made can seem unstable, most of all where that element is among its competing phases.", "r²SCAN can give a metal moments that are too large, or that the real one lacks, and can choose the wrong order."], "values": {"filled_shells": {"Fe 3d": {"electrons_per_atom": 6.6, "centre_eV": -3.49, "lower_mark_eV": -5.4, "upper_mark_eV": -1.7}, "Co 3d": {"electrons_per_atom": 7.8, "centre_eV": -2.75, "lower_mark_eV": -4.9, "upper_mark_eV": -1.3}, "Al 3p": {"electrons_per_atom": 2.8, "centre_eV": -4.12, "lower_mark_eV": -7.0, "upper_mark_eV": -1.2}}, "states_at_the_fermi_level_per_eV_per_atom": 0.19, "mean_states_per_eV_per_atom_in_ranges_from_the_fermi_level": {"−1.5 to 0 eV": 0.55, "−0.3 to 0 eV": 0.17, "0 to 0.3 eV": 0.28, "0 to 1.5 eV": 0.95}, "shares_at_the_fermi_level_percent": {"Fe 3d": 30, "Co 3d": 23, "Al 3p": 10, "the rest": 37}, "states_at_the_fermi_level_per_eV_per_atom_of_its_element": {"Fe 3d": 0.13, "Co 3d": 0.087, "Al 3p": 0.22}}, "structure": {"cell": {"a": 4.015, "b": 5.678, "c": 12.056}, "sites": [["Fe", "2a", 0, 0, 0], ["Fe", "4i", 0, 0, 0.3353], ["Fe", "4j", 0.5, 0, 0.1671], ["Co", "4h", 0, 0.2561, 0.5], ["Co", "8l", 0, 0.2468, 0.169], ["Al", "2d", 0.5, 0, 0.5]], "relaxed_in": "r²SCAN", "starting_structure": "a calculated one from the Alexandria database"}, "ground_state": {"method": "r²SCAN", "program": "our DFT code", "energy_above_hull_meV_per_atom": 1, "magnetic_order": "ferromagnetic"}, "notes_on_the_results": {"notes": ["Within 1.5 eV of the Fermi level the density of states, per eV and atom and averaged over about 0.1 eV, is highest (2.00) at the upper end of that range. Within 1.5 eV of the Fermi level it is lowest (0.16) at −0.35 eV."]}, "run_times": {"this_property": ["Our DFT code, r²SCAN single point with density of states (12 atoms, 9×9×9 k-mesh, 17×17×17 k-mesh for the density of states, spin-polarised): 2.6 min on 16 vCPUs (AMD EPYC)."]}}